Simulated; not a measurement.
{"formula": "TlNi2IrO6", "space_group": "R3", "property": "relaxed structure and formation energy", "method": {"name": "r²SCAN+U (U = 2.4 eV on Ni)", "program": "dft", "known_error": "On oxides and halides with a U in our tests, it missed measured formation enthalpies by 0.03 eV per atom and volumes by 1% on average. Its competing phases and elements may have used any of our builds. Put on one zero, their energies agreed within 0.13 meV per atom in nine of ten, but about one magnetic run in fifty ended in another state."}, "notes": ["A learned potential took the relaxation's first steps, and DFT finished it. No distortion of lower symmetry was looked for, except any that an order of spins or orbitals brings, so the crystal may be unstable against one.", "The values with spin–orbit coupling rest on a further run, with no atom moved and the spins started along c. All the others leave it out.", "The hull is built from a list of measured and predicted phases of these elements, in the same method. Most of those were relaxed by a learned potential and then loosely by DFT, which in a few left the potential's cell as it was.", "The energies of the metals with a U, and of O₂, F₂ and Cl₂, each have a shift that is fitted to measured formation enthalpies.", "A label such as Ni1 counts that element's sites, in the structure's order.", "The formation energy is relative to hcp Tl, Ni's fitted energy, fcc Ir and O₂'s fitted energy.", "Our list of phases has no other structure of this formula, so none was compared.", "The magnetic orders were compared without spin–orbit coupling, which is strong on Ir, and can change which is lowest.", "r²SCAN+U can choose the wrong magnetic order, or give one to a crystal that really has none."], "caution": "Some of these results are doubtful; see the notes after them.", "structure": {"cell": {"a": 5.266, "c": 13.99}, "sites": [["Tl", "3a", 0, 0, 0], ["Ni", "3a", 0, 0, 0.2132], ["Ni", "3a", 0, 0, 0.728], ["Ir", "3a", 0, 0, 0.5242], ["O", "9b", 0.0022, 0.3449, 0.7928], ["O", "9b", 0.0724, 0.7085, 0.2835]], "relaxed_in": "r²SCAN+U (U = 2.4 eV on Ni)", "before_relaxation": {"source": "a calculated one from the Alexandria database", "space_group": "R3", "cell": {"a": 5.326, "c": 14.211}, "sites": [["Tl", "3a", 0, 0, 0], ["Ni", "3a", 0, 0, 0.2126], ["Ni", "3a", 0, 0, 0.7269], ["Ir", "3a", 0, 0, 0.5237], ["O", "9b", 0.0009, 0.3446, 0.7923], ["O", "9b", 0.0732, 0.7093, 0.2826]]}}, "values": {"formation_energy_eV_per_atom": -0.979, "energy_above_hull_meV_per_atom": 84, "band_gap_eV": 0.0, "states_at_fermi_level_per_eV_per_atom": 0.18, "unenhanced_sommerfeld_coefficient_mJ_per_K2_per_mol_of_atoms": 0.42, "density_g_per_cm3": 9.04, "volume_Å3_per_atom": 11.2, "magnetic_order": "ferrimagnetic", "kind_of_order_is_decided_in_this_method": true, "net_moment_μB_per_formula_unit": 2.0, "formation_energy_with_spin_orbit_eV_per_atom": -0.982, "band_gap_with_spin_orbit_eV": 0.0, "states_at_fermi_level_with_spin_orbit_per_eV_per_atom": 0.15, "dimensions_of_bonding": 3, "is_polar": true, "nearest_neighbours_Å": {"Ir–O": 1.96, "Ni–O": 2.01, "Tl–O": 2.18}, "neighbours": {"Tl": "6 O (3 at 2.18 and 3 at 2.46 Å)", "Ni1": "6 O (3 at 2.01 and 3 at 2.11 Å) [NiO₆ octahedron, angles 79 to 98°]", "Ni2": "6 O (3 at 2.03 and 3 at 2.16 Å) [NiO₆ octahedron, angles 74 to 101°]", "Ir": "6 O (3 at 1.96 and 3 at 1.98 Å) [IrO₆ octahedron, angles 82 to 100°]", "O1": "1 Ir at 1.96 Å, 2 Ni at 2.03 and 2.11 Å and 1 Tl at 2.46 Å", "O2": "1 Ir at 1.98 Å, 2 Ni at 2.01 and 2.16 Å and 1 Tl at 2.18 Å"}, "shortest_distances_of_other_pairs_Å": {"Ni–Ir": 2.85, "Tl–Ni": 2.98, "Tl–Ir": 3.64, "Ni–Ni": 3.71}, "lowest_mixture_of_other_formulas": [{"formula": "Ni7O8", "space_group": "Fm-3m", "share_of_atoms": 0.375, "formation_energy_eV_per_atom": -1.166, "structure_is_from": "our own calculations"}, {"formula": "Tl2Ir2O7", "space_group": "Fd-3m", "share_of_atoms": 0.275, "formation_energy_eV_per_atom": -1.019, "structure_is_from": "Alexandria"}, {"formula": "NiIr2O6", "space_group": "P4_2/mnm", "share_of_atoms": 0.225, "formation_energy_eV_per_atom": -1.053, "structure_is_by_analogy": true}, {"formula": "Tl2O3", "space_group": "Ia-3", "share_of_atoms": 0.125, "formation_energy_eV_per_atom": -0.872, "structure_is_from": "the Materials Project"}], "energy_above_that_mixture_meV_per_atom": 84}, "notes_on_the_results": {"notes": ["The states at the Fermi level are averaged over about 0.1 eV. Its bands overlap so little that this average may be what gives it most of them, so they and the Sommerfeld coefficient are only rough.", "Through its 6 O, Tl shares a face with 1 Ni, edges with 3 Ni, and corners with 3 Ni and 6 Ir. Through its 6 O, Ni1 shares a face with 1 Tl, edges with 3 Ir, and corners with 3 Tl and 6 Ni (Ni–O–Ni 128 to 143°). Through its 6 O, Ni2 shares a face with 1 Ir, edges with 3 Tl, and corners with 6 Ni (Ni–O–Ni 128 to 143°) and 3 Ir. Through its 6 O, Ir shares a face with 1 Ni, edges with 3 Ni, and corners with 6 Tl and 3 Ni.", "The Ir ions lie on a symmetry axis and, by a rough count from the net moment, may have their d level partly filled, and no run started from a Jahn–Teller distortion that alternates from ion to ion. So r²SCAN+U could have missed a gap that needs such a distortion, or an order of the orbitals or charges.", "Occupations of the d shells' natural orbitals, out of 1 for each spin, with U = 2.4 eV on Ni: Ni1, majority 1.00 × 3, 0.98 × 2 and minority 0.99 × 3, 0.15 × 2; Ni2, majority 0.99 × 3, 0.98 × 2 and minority 1.00, 0.99 × 2, 0.15 × 2.", "The electrons with a U may settle in several states, and this is the lowest that a search found in this cell.", "Any gap is under 0.05 eV, as the valence and conduction bands touch or nearly do.", "With spin–orbit coupling it has no gap, as the valence and conduction bands, of both spins together, touch. Without it there is none, as they touch.", "The crystal comes out as a metal with its U, which suits insulators: a U favours moments, and an order of charges or orbitals that would open a gap can be missed."]}, "run_times": {"relaxation_and_ground_state": ["The learned potential PET-OMat, first guess at the structure, which DFT may not use (10 atoms): 13 s on 4 vCPUs (AMD EPYC).", "r²SCAN+U single point, 9 runs (10 atoms): from 8 s (4×4×4 k-mesh, spin-polarised, light settings) to 31 s (98 k-points, spin-polarised) on 4 vCPUs, summing to 2.2 min.", "r²SCAN+U single point, 18 runs (spin-polarised): from 9 s (10 atoms, 392 k-points, light settings) to 95 s (20 atoms, 200 k-points, light settings) on 16 vCPUs, summing to 10 min.", "r²SCAN+U search for the lowest filling of the orbitals, 2 runs (10 atoms, spin-polarised, light settings): 26 s (3×3×3 k-mesh) and 2.4 min (25 k-points) on 4 vCPUs (Intel Xeon).", "r²SCAN+U relaxation, 5 runs (spin-polarised): from 13 s (10 atoms, 7×7×7 k-mesh, 5 steps) to 4.2 min (20 atoms, 168 k-points, 9 steps) on 16 vCPUs, summing to 6.5 min.", "r²SCAN+U single point with band energies, 6 runs (10 atoms, 800 k-points, spin-polarised): from 14 s (bands at 83 k-points) to 80 s (bands at 587 k-points) on 16 vCPUs, summing to 4.3 min.", "r²SCAN+U single point with density of states (10 atoms, 196 k-points, 1,568-point k-mesh for the density of states, spin-polarised): 21 s on 16 vCPUs (AMD EPYC).", "r²SCAN+U+SOC single point with density of states (10 atoms, 196 k-points, 1,568-point k-mesh for the density of states): 3.8 min on 16 vCPUs (Intel Xeon).", "r²SCAN+U+SOC single point with band energies (10 atoms, 196 k-points, bands at 19 k-points): 48 s on 16 vCPUs (Intel Xeon).", "Together these used 7.3 vCPU-hours."]}}